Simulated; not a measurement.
{"formula": "SrNbO2N", "space_group": "P4mm", "property": "Bader charges", "method": {"name": "r²SCAN, with Bader's analysis of the density", "program": "our DFT code", "known_error": "In our tests on over 100 crystals, our DFT code's and VASP's mean charges of an element differed by 0.01 e in the median, and by about 0.3 e at most, in perchlorates, where our DFT code's match a calculation with all the electrons."}, "notes": ["A Bader charge is not an oxidation state: in a salt it's usually smaller, and in an alloy it also counts how the atoms share the space.", "Our own script averages the atoms' charges, and gives any maximum of the density on a bond between two like atoms of a non-metal or metalloid to those atoms.", "The remaining notes are on the crystal's structure and ground state.", "The gap in r²SCAN is typically 20 to 30% too narrow, by our tests."], "caution": "The crystal's structure or ground state is in some doubt; see the notes after the results.", "structure": {"cell": {"a": 3.934, "c": 4.536}, "sites": [["Sr", "1a", 0, 0, 0], ["Nb", "1b", 0.5, 0.5, 0.4788], ["O", "2c", 0.5, 0, 0.3823], ["N", "1b", 0.5, 0.5, 0.8755]], "relaxed_in": "r²SCAN", "starting_structure": "a calculated one from the Open Quantum Materials Database"}, "values": {"mean_charges_e": {"Sr": 1.61, "Nb": 2.6, "O": -1.34, "N": -1.54}, "mean_basin_volumes_Å3": {"Sr": 16.8, "Nb": 9.9, "O": 13.5, "N": 16.6}}, "ground_state": {"method": "r²SCAN", "program": "our DFT code", "energy_above_hull_meV_per_atom": 23, "magnetic_order": "none"}, "notes_on_the_results": {"notes": ["The remaining notes are on the crystal's structure and ground state.", "The crystal lies 23 meV per atom above another structure of this formula, one from OQMD in space group Ima2."]}, "run_times": {"this_property": ["Our DFT code, r²SCAN single point with Bader charges (5 atoms, 512 k-points): 7 s on 4 vCPUs (AMD EPYC)."]}}